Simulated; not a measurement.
{"formula": "Fe10O11F9", "space_group": "Pm", "property": "electric field gradients and quadrupole couplings", "method": {"name": "r²SCAN+U (U = 2.5 eV on Fe)", "program": "dft", "known_error": "In our tests on 74 crystals, none a known magnet or with a U, 83 quadrupole couplings lay typically 10% from the measured ones, but small ones can be far off, and in four salts with nearly degenerate d orbitals Fe's Mössbauer splittings were mostly 1.6 to 3 times too large."}, "notes": ["The gradients are for atoms at rest. Vzz is the tensor's principal value of largest size. A coupling is the size of eQVzz/h, for the isotope's tabulated quadrupole moment Q (Stone, IAEA, INDC(NDS)-0833, 2021). A site's number counts its element's sites in the structure's order.", "The gradients are those of the magnetic state, whose order, uneven filling of the orbitals or slight distortion can give a site a gradient or an asymmetry that the structure's symmetry forbids. Where it makes a site's atoms differ, the largest is given. An NQR line leaves out the hyperfine field of that order, which would split it.", "The remaining notes are on the crystal's structure and ground state.", "In our tests on oxides, the gap in r²SCAN with a U missed measured ones by 0.5 eV on average, and was about as often too wide as too narrow.", "r²SCAN+U can choose the wrong magnetic order, or give one to a crystal that really has none."], "caution": "Some of these results are doubtful; see the notes after them.", "values": {"sites": {"Fe1": {"Vzz_1e21_V_per_m2": 5.18, "asymmetry": 0.51}, "Fe2": {"Vzz_1e21_V_per_m2": 6.42, "asymmetry": 0.38}, "Fe3": {"Vzz_1e21_V_per_m2": 5.72, "asymmetry": 0.49}, "Fe4": {"Vzz_1e21_V_per_m2": -6.01, "asymmetry": 0.92}, "Fe5": {"Vzz_1e21_V_per_m2": 7.48, "asymmetry": 0.37}, "Fe6": {"Vzz_1e21_V_per_m2": 5.37, "asymmetry": 0.5}, "O1": {"Vzz_1e21_V_per_m2": -5.53, "asymmetry": 0.25, "Vzz_axis": "at 90° to its shortest bond (to Fe)", "isotope": "17O", "quadrupole_coupling_size_MHz": 3.42, "highest_NQR_line_MHz": 1.01}, "O2": {"Vzz_1e21_V_per_m2": -5.39, "asymmetry": 0.62, "Vzz_axis": "at 88° to its shortest bond (to Fe)", "isotope": "17O", "quadrupole_coupling_size_MHz": 3.34, "highest_NQR_line_MHz": 0.94}, "O3": {"Vzz_1e21_V_per_m2": -5.67, "asymmetry": 0.56, "Vzz_axis": "at 90° to its shortest bond (to Fe)", "isotope": "17O", "quadrupole_coupling_size_MHz": 3.51, "highest_NQR_line_MHz": 0.999}, "O4": {"Vzz_1e21_V_per_m2": -7.54, "asymmetry": 0.83, "Vzz_axis": "at 89° to its shortest bond (to Fe)", "isotope": "17O", "quadrupole_coupling_size_MHz": 4.67, "highest_NQR_line_MHz": 1.27}, "O5": {"Vzz_1e21_V_per_m2": -5.6, "asymmetry": 0.17, "Vzz_axis": "at 89° to its shortest bond (to Fe)", "isotope": "17O", "quadrupole_coupling_size_MHz": 3.46, "highest_NQR_line_MHz": 1.03}, "O6": {"Vzz_1e21_V_per_m2": -7.42, "asymmetry": 0.87, "Vzz_axis": "at 90° to its shortest bond (to Fe)", "isotope": "17O", "quadrupole_coupling_size_MHz": 4.59, "highest_NQR_line_MHz": 1.24}, "F1": {"Vzz_1e21_V_per_m2": -8.08, "asymmetry": 0.45}, "F2": {"Vzz_1e21_V_per_m2": -9.52, "asymmetry": 0.35}, "F3": {"Vzz_1e21_V_per_m2": -9.56, "asymmetry": 0.46}, "F4": {"Vzz_1e21_V_per_m2": -8.02, "asymmetry": 0.39}, "F5": {"Vzz_1e21_V_per_m2": -8.01, "asymmetry": 0.51}, "F6": {"Vzz_1e21_V_per_m2": -8.07, "asymmetry": 0.6}}}, "structure": {"cell": {"a": 4.651, "b": 15.074, "c": 4.684, "beta": 92.37}, "sites": [["Fe", "1a", 0, 0, 0], ["Fe", "1b", 0.4528, 0.5, 0.4897], ["Fe", "2c", 0.4142, 0.1022, 0.5062], ["Fe", "2c", 0.4113, 0.3081, 0.5136], ["Fe", "2c", 0.9514, 0.3964, 0.9842], ["Fe", "2c", 1.0004, 0.1995, 0.0018], ["O", "1a", 0.2644, 0, 0.3104], ["O", "2c", 0.1441, 0.302, 0.8062], ["O", "2c", 0.1566, 0.1004, 0.8069], ["O", "2c", 0.2495, 0.4083, 0.2996], ["O", "2c", 0.2632, 0.204, 0.3128], ["O", "2c", 0.6421, 0.4072, 0.6842], ["F", "1a", 0.6586, 0, 0.7065], ["F", "1b", 0.1429, 0.5, 0.7999], ["F", "1b", 0.7532, 0.5, 0.1791], ["F", "2c", 0.655, 0.202, 0.7091], ["F", "2c", 0.7516, 0.3006, 0.1968], ["F", "2c", 0.7611, 0.1009, 0.2018]], "relaxed_in": "r²SCAN+U (U = 2.5 eV on Fe)", "starting_structure": "a calculated one from the Materials Project"}, "ground_state": {"method": "r²SCAN+U", "program": "dft", "energy_above_hull_meV_per_atom": 34, "magnetic_order": "ferrimagnetic", "kind_of_order_is_decided_in_this_method": false}, "notes_on_the_results": {"notes": ["By Löwdin's projections, O3's p orbital along the axis of Vzz holds 1.81 electrons, and the two across it 1.68 each on average; O4's p orbital along the axis of Vzz holds 1.81 electrons, and the two across it 1.64 each on average; O6's p orbital along the axis of Vzz holds 1.81 electrons, and the two across it 1.64 each on average. These counts move charge from anions to cations, so they compare only between sites with like neighbours, and to about 0.03 electron. In our tests an imbalance of under 0.2 electron followed the gradient poorly.", "Where the asymmetry is near 1, Vzz's sign and axis say little.", "The remaining notes are on the crystal's structure and ground state.", "The magnetic order is undecided, since the lowest states are too close to rank with confidence.", "The gap depends on the order: in r²SCAN+U and on the same k-points, another state, with opposed spins and no net moment, has a gap that is 0.18 eV wider.", "The electrons with a U may settle in several states, and this is the lowest that a search found in this cell."]}, "run_times": {"this_property": ["r²SCAN+U single point with electric field gradients (30 atoms, 120 k-points, spin-polarised): 3.8 min on 16 vCPUs (Intel Xeon).", "r²SCAN+U single point (30 atoms, 120 k-points, spin-polarised): 6.8 min on 16 vCPUs (Intel Xeon).", "Together these used 2.8 vCPU-hours."]}}